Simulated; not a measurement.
{"material": "amorphous Mg₀.₈Hf₀.₂O₁.₂ on Si", "family": "amorphous insulators on silicon, germanium and other cubic channels", "design": {"channel": "Si", "host": "Mg", "guest": "Hf", "share": 0.2, "nitrogen": 0}, "what": "one cell of amorphous Mg₀.₈Hf₀.₂O₁.₂", "formula": "Hf11Mg44O66", "method": "Quenched from the melt with the learned potential PET-MAD, which also gave the vibrations, and relaxed with its cell in r²SCAN (our DFT code). The gap with vibrations is from one snapshot, so its difference from the gap at rest is noisy. A gap is at Γ. It passes over one filled level for every 20 anions, and up to as many empty ones that are spread over fewer than ten atoms. The optical permittivity is from r²SCAN in VASP.", "check_against_measurements": {"summary": "This method failed its check, against internal photoemission from one group on 12 channels and photoemission from seven groups on silicon. Between channels, a change in the insulator's conduction edge over the channel's valence edge was 0.68 eV off (root mean square), where 0.5 was allowed and predicting no change gives 0.70. A change of insulator was 0.69 eV off for electrons, against 0.64, and 0.87 for holes, against 0.92. Without silica, both were about twice as far off as predicting no change. Against internal photoemission, the conduction edges of insulators other than silica lay 0.5 eV too low on silicon, on average, and 0.5 eV too high on germanium. Barriers for holes were 0.7 eV too high on average, and Al₂O₃'s and HfO₂'s on silicon 0.9 to 2.3 eV too high. Nine of the alloy channels weren't compared, SiGe among them. The channel's gap, which the barrier for electrons subtracts, is unchecked, as are the density, the permittivity and the bonds.", "properties": {}}, "caveats": ["By our own rule, a cell is partly crystallised if its cations' strongest Bragg peak is over half a perfect crystal's. Glassy ones have 0.15 to 0.4 of it, and some lie between.", "The hybrid's gaps of these glasses can miss those of real films by about 2 eV either way. Silica's is 9.9 eV against a measured 8.9 (Afanas'ev and Stesmans, 2000)."], "quench_ps": 15.0, "partly_crystallised": false, "density_g_cm3": 4.661, "optical_permittivity_zz": 3.152, "gap_ev": {"r2scan": 3.887, "hse06": 4.848, "dielectric_dependent_pbe0": 6.208, "dielectric_dependent_pbe0_with_vibrations": 5.851}, "cations": {"Hf": {"anions_around": 5.909, "median_bond_angstrom": 2.106}, "Mg": {"anions_around": 4.591, "median_bond_angstrom": 2.011}}, "largest_force_left_ev_angstrom": 0.035, "structure_from_learned_potential": {"lattice_angstrom": [[11.339, 0.0, 0.0], [0.0, 11.339, 0.0], [0.0, 0.0, 11.339]], "sites_fractional": [["O", 0.9096, 0.9673, 0.0182], ["O", 0.2911, 0.7075, 0.4198], ["O", 0.2715, 0.0571, 0.7988], ["O", 0.1598, 0.8211, 0.816], ["O", 0.7506, 0.636, 0.1669], ["O", 0.5559, 0.4829, 0.0531], ["O", 0.3173, 0.1389, 0.5168], ["Mg", 0.8957, 0.6761, 0.2634], ["Mg", 0.5666, 0.6793, 0.7761], ["Mg", 0.93, 0.3394, 0.9736], ["O", 0.7167, 0.3701, 0.2507], ["O", 0.837, 0.6918, 0.4174], ["O", 0.8202, 0.2304, 0.904], ["O", 0.4575, 0.5025, 0.3185], ["Mg", 0.0083, 0.8932, 0.1541], ["O", 0.7346, 0.9683, 0.5356], ["Mg", 0.3183, 0.8823, 0.8119], ["Mg", 0.6741, 0.1512, 0.9544], ["Mg", 0.2288, 0.2865, 0.5559], ["Mg", 0.0045, 0.1207, 0.0874], ["O", 0.3543, 0.4888, 0.9087], ["Mg", 0.1022, 0.7101, 0.7049], ["Mg", 0.1942, 0.7482, 0.9721], ["Hf", 0.8892, 0.1025, 0.8084], ["Mg", 0.8249, 0.4691, 0.1715], ["Mg", 0.1332, 0.6192, 0.197], ["Mg", 0.0906, 0.0797, 0.3272], ["Mg", 0.0657, 0.4756, 0.7447], ["O", 0.0466, 0.764, 0.2659], ["Hf", 0.3583, 0.4912, 0.7272], ["Hf", 0.702, 0.6851, 0.5178], ["Mg", 0.7325, 0.1577, 0.5592], ["Mg", 0.3914, 0.7688, 0.5492], ["O", 0.1676, 0.494, 0.3454], ["Mg", 0.8456, 0.9989, 0.3786], ["Mg", 0.5572, 0.4024, 0.2097], ["Hf", 0.1831, 0.2197, 0.8262], ["O", 0.8179, 0.7161, 0.9312], ["O", 0.7289, 0.9044, 0.2867], ["O", 0.8188, 0.179, 0.4062], ["Mg", 0.5163, 0.1214, 0.1919], ["O", 0.9432, 0.285, 0.1449], ["Hf", 0.0496, 0.3784, 0.2782], ["O", 0.1101, 0.6113, 0.0207], ["O", 0.3127, 0.3102, 0.7289], ["Hf", 0.4922, 0.4429, 0.4826], ["Mg", 0.4843, 0.155, 0.4814], ["O", 0.2069, 0.5684, 0.6965], ["O", 0.4872, 0.9388, 0.8266], ["Mg", 0.3079, 0.4567, 0.2454], ["Mg", 0.7033, 0.4525, 0.6699], ["O", 0.8902, 0.1271, 0.6364], ["Hf", 0.1316, 0.8197, 0.4276], ["Hf", 0.5026, 0.8607, 0.0184], ["O", 0.5621, 0.2964, 0.4339], ["O", 0.4126, 0.0165, 0.0756], ["O", 0.682, 0.5513, 0.8122], ["O", 0.2973, 0.2388, 0.9601], ["Mg", 0.4009, 0.0974, 0.9172], ["O", 0.6829, 0.1366, 0.1315], ["O", 0.0847, 0.3701, 0.8821], ["Mg", 0.7701, 0.9854, 0.1392], ["Mg", 0.7408, 0.367, 0.4206], ["O", 0.8439, 0.4829, 0.9997], ["O", 0.3217, 0.4377, 0.5353], ["O", 0.3568, 0.7751, 0.9493], ["Mg", 0.6512, 0.7556, 0.2429], ["Mg", 0.4089, 0.6767, 0.2897], ["Hf", 0.958, 0.2737, 0.5344], ["Mg", 0.2022, 0.5624, 0.5017], ["O", 0.0021, 0.9466, 0.4635], ["O", 0.2424, 0.8904, 0.562], ["O", 0.1426, 0.8907, 0.0518], ["O", 0.5742, 0.1328, 0.6325], ["Mg", 0.1947, 0.4621, 0.9939], ["O", 0.9155, 0.4069, 0.4043], ["O", 0.7244, 0.0268, 0.8163], ["Hf", 0.6013, 0.9584, 0.687], ["O", 0.307, 0.6063, 0.1587], ["Mg", 0.9418, 0.5577, 0.5077], ["O", 0.9382, 0.0368, 0.2343], ["O", 0.4844, 0.9168, 0.5571], ["Mg", 0.061, 0.9364, 0.9008], ["O", 0.6765, 0.781, 0.6844], ["O", 0.9765, 0.5316, 0.2152], ["O", 0.6662, 0.9143, 0.0239], ["Mg", 0.9013, 0.9497, 0.605], ["O", 0.6495, 0.5187, 0.4882], ["Mg", 0.4914, 0.2525, 0.7292], ["O", 0.07, 0.6832, 0.5302], ["O", 0.112, 0.1925, 0.6553], ["Mg", 0.4509, 0.3478, 0.9861], ["O", 0.1596, 0.1178, 0.1689], ["Mg", 0.796, 0.8837, 0.9125], ["O", 0.786, 0.3249, 0.5895], ["O", 0.4955, 0.7698, 0.1687], ["O", 0.4346, 0.2843, 0.1634], ["O", 0.9319, 0.9257, 0.7741], ["O", 0.1857, 0.379, 0.1484], ["O", 0.49, 0.0451, 0.348], ["O", 0.5266, 0.2171, 0.894], ["O", 0.5234, 0.411, 0.6688], ["Mg", 0.9559, 0.6119, 0.9559], ["Mg", 0.799, 0.219, 0.2329], ["Mg", 0.2549, 0.9734, 0.1511], ["Mg", 0.8209, 0.661, 0.766], ["O", 0.0461, 0.1216, 0.9037], ["Hf", 0.6938, 0.5869, 0.9896], ["O", 0.9846, 0.6156, 0.7878], ["O", 0.4392, 0.6471, 0.6673], ["Mg", 0.2181, 0.0489, 0.6306], ["O", 0.8132, 0.5839, 0.6185], ["O", 0.5641, 0.7022, 0.9444], ["Mg", 0.4211, 0.6166, 0.0243], ["Mg", 0.2712, 0.2334, 0.1264], ["Mg", 0.6007, 0.9245, 0.4108], ["O", 0.5696, 0.7444, 0.4061], ["O", 0.0843, 0.2402, 0.4035], ["Mg", 0.345, 0.9857, 0.4335], ["O", 0.2174, 0.9466, 0.3226], ["O", 0.0463, 0.4171, 0.5883]]}, "structure_after_r2scan": {"lattice_angstrom": [[11.361, 0.113, 0.058], [0.113, 11.348, -0.043], [0.058, -0.043, 11.3]], "sites_fractional": [["O", 0.9074, 0.9656, 0.0143], ["O", 0.2926, 0.7056, 0.4211], ["O", 0.2722, 0.0565, 0.7983], ["O", 0.1617, 0.8194, 0.8169], ["O", 0.7507, 0.6362, 0.1666], ["O", 0.555, 0.4828, 0.0533], ["O", 0.3169, 0.1399, 0.5145], ["Mg", 0.8951, 0.6786, 0.2631], ["Mg", 0.5654, 0.6804, 0.7768], ["Mg", 0.9292, 0.3361, 0.9721], ["O", 0.7178, 0.3717, 0.2505], ["O", 0.8391, 0.6918, 0.4188], ["O", 0.8177, 0.2287, 0.9051], ["O", 0.4586, 0.5043, 0.3192], ["Mg", 0.0071, 0.892, 0.153], ["O", 0.736, 0.9692, 0.5358], ["Mg", 0.318, 0.8821, 0.8125], ["Mg", 0.6722, 0.1498, 0.954], ["Mg", 0.2282, 0.2894, 0.5578], ["Mg", 0.0087, 0.121, 0.0886], ["O", 0.3533, 0.4899, 0.9094], ["Mg", 0.0994, 0.711, 0.7065], ["Mg", 0.1944, 0.7483, 0.9739], ["Hf", 0.8885, 0.0991, 0.8099], ["Mg", 0.8271, 0.4685, 0.1723], ["Mg", 0.1323, 0.6157, 0.1971], ["Mg", 0.0905, 0.0776, 0.3274], ["Mg", 0.0658, 0.476, 0.7442], ["O", 0.047, 0.764, 0.2653], ["Hf", 0.3577, 0.4918, 0.7279], ["Hf", 0.7034, 0.6832, 0.5183], ["Mg", 0.7335, 0.1575, 0.5607], ["Mg", 0.3928, 0.769, 0.5491], ["O", 0.1674, 0.491, 0.348], ["Mg", 0.847, 0.9993, 0.3766], ["Mg", 0.5584, 0.4026, 0.2097], ["Hf", 0.1826, 0.2196, 0.8269], ["O", 0.8143, 0.7149, 0.9319], ["O", 0.7326, 0.9027, 0.2849], ["O", 0.8182, 0.1787, 0.4054], ["Mg", 0.5162, 0.1229, 0.1928], ["O", 0.9444, 0.2857, 0.145], ["Hf", 0.0504, 0.3772, 0.2789], ["O", 0.1086, 0.613, 0.0206], ["O", 0.3113, 0.311, 0.7292], ["Hf", 0.4929, 0.4432, 0.4824], ["Mg", 0.4837, 0.1556, 0.4804], ["O", 0.2055, 0.5679, 0.6971], ["O", 0.4867, 0.9386, 0.8276], ["Mg", 0.3099, 0.4556, 0.2454], ["Mg", 0.7013, 0.4528, 0.6688], ["O", 0.8919, 0.1261, 0.6379], ["Hf", 0.1336, 0.8196, 0.4268], ["Hf", 0.5017, 0.8621, 0.0204], ["O", 0.5612, 0.2959, 0.4317], ["O", 0.4118, 0.0203, 0.0763], ["O", 0.6816, 0.5509, 0.8121], ["O", 0.2964, 0.2401, 0.9599], ["Mg", 0.402, 0.0975, 0.9156], ["O", 0.682, 0.138, 0.1319], ["O", 0.0833, 0.3708, 0.8819], ["Mg", 0.7689, 0.9855, 0.1372], ["Mg", 0.7418, 0.3659, 0.4211], ["O", 0.8451, 0.4817, 0.9989], ["O", 0.3234, 0.4375, 0.5356], ["O", 0.356, 0.7792, 0.9537], ["Mg", 0.6498, 0.7566, 0.2428], ["Mg", 0.4078, 0.6761, 0.2887], ["Hf", 0.9586, 0.2728, 0.5355], ["Mg", 0.2047, 0.564, 0.502], ["O", 0.0037, 0.949, 0.4606], ["O", 0.2428, 0.8922, 0.5597], ["O", 0.1414, 0.8942, 0.0515], ["O", 0.573, 0.1326, 0.6316], ["Mg", 0.193, 0.4618, 0.9921], ["O", 0.9146, 0.4061, 0.4052], ["O", 0.7233, 0.0263, 0.8146], ["Hf", 0.6005, 0.9589, 0.6868], ["O", 0.3066, 0.606, 0.1595], ["Mg", 0.9446, 0.5569, 0.5068], ["O", 0.9391, 0.037, 0.2317], ["O", 0.4852, 0.9163, 0.5578], ["Mg", 0.0603, 0.9355, 0.9], ["O", 0.6758, 0.7807, 0.6842], ["O", 0.9763, 0.5315, 0.2174], ["O", 0.6639, 0.9159, 0.0235], ["Mg", 0.9023, 0.9493, 0.6028], ["O", 0.6488, 0.5182, 0.4905], ["Mg", 0.4912, 0.2535, 0.7297], ["O", 0.0705, 0.6855, 0.5304], ["O", 0.1123, 0.194, 0.6562], ["Mg", 0.4496, 0.3485, 0.9872], ["O", 0.1613, 0.12, 0.1708], ["Mg", 0.7937, 0.8819, 0.9106], ["O", 0.7857, 0.3234, 0.5909], ["O", 0.4938, 0.7724, 0.1711], ["O", 0.4322, 0.2881, 0.1659], ["O", 0.9331, 0.9228, 0.7718], ["O", 0.1856, 0.3813, 0.1475], ["O", 0.4925, 0.0442, 0.3472], ["O", 0.5257, 0.2171, 0.894], ["O", 0.5228, 0.4108, 0.6696], ["Mg", 0.9546, 0.6114, 0.9565], ["Mg", 0.7995, 0.2189, 0.2315], ["Mg", 0.2549, 0.9736, 0.1495], ["Mg", 0.8193, 0.6593, 0.7657], ["O", 0.0454, 0.1218, 0.9043], ["Hf", 0.693, 0.585, 0.9903], ["O", 0.9832, 0.6166, 0.7878], ["O", 0.4386, 0.6467, 0.6681], ["Mg", 0.2201, 0.0507, 0.629], ["O", 0.8141, 0.5809, 0.6178], ["O", 0.563, 0.7023, 0.946], ["Mg", 0.4208, 0.6172, 0.0245], ["Mg", 0.2715, 0.2335, 0.1266], ["Mg", 0.6039, 0.9245, 0.4116], ["O", 0.5729, 0.7449, 0.4068], ["O", 0.0828, 0.238, 0.4017], ["Mg", 0.3467, 0.9855, 0.431], ["O", 0.22, 0.9435, 0.3207], ["O", 0.0468, 0.4155, 0.5882]]}, "run_times": ["r²SCAN and HSE06 on the channel's crystal in our DFT code (8 atoms): 26 s on 16 vCPUs (Intel Xeon).", "melt, quench and vibrations of the glass with PET-MAD, 6 runs (121 atoms): 2,111 to 2,794 s each on 4 vCPUs (AMD EPYC).", "r²SCAN relaxation of the glass in our DFT code, 6 runs (121 atoms): 128 to 686 s each on 16 vCPUs (AMD EPYC, Intel Xeon).", "levels of the glass in our DFT code, once with HSE06 and twice with dielectric-dependent PBE0, 6 runs (121 atoms): 360 to 688 s each on 16 vCPUs (AMD EPYC, Intel Xeon).", "melt and quench of the insulator on the channel with PET-MAD, 10 runs (236 atoms): 1,014 to 1,491 s each on 16 vCPUs (AMD EPYC).", "r²SCAN relaxation of the stack in our DFT code, 10 runs (236 atoms): 115 to 279 s each on 16 vCPUs (AMD EPYC, Intel Xeon)."]}